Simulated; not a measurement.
{"series": "Responses to fields and strains: Fluorite oxides with 2 Y on cation sites and 1 anion vacancy, in a cell of 32 formula units, as a (001) film at +1% strain", "what_changes": "the host", "about": "These values are gathered from the members' own records, and the series may have further members that aren't given here. A pair of members is compared in the methods that have both. The methods disagree on it if two put it in opposite orders, each by more than any stated margin, and it's otherwise too close to tell if one is within that margin. Signs are counted likewise. A percentage is null where the mean size is within the margin. Agreement between methods doesn't show that they're right.", "quantities": [{"quantity": "the polar phase's static permittivity normal to the film", "methods_and_checks": ["DFT, for one domain at 0 K, from structures that the learned potential PET-MAD proposed. Each functional has its own relaxations. Against measurements, the static permittivity of stress-free cells in r²SCAN+rVV10 had errors of −31 to +145% (8 values) in HfO2 and its alloys and −11 to +27% (6 values) in ZrO2 and its alloys."], "members": [{"member": "Hf0.5Zr0.5O2", "r²SCAN+rVV10": 25.3, "r²SCAN": 26.2, "PBEsol": 26.2, "LDA": 24.5}, {"member": "HfO2", "r²SCAN+rVV10": 22.8, "r²SCAN": 23.7, "PBEsol": 23.8, "LDA": 22.2}, {"member": "ZrO2", "r²SCAN+rVV10": 28.8, "r²SCAN": 29.8, "PBEsol": 29.5, "LDA": 27.6}], "agreement": {"margin": 0.3, "all methods": {"on_each_member's_sign": {"agree": 3, "disagree": 0}, "on_each_pair's_order": {"agree": 3, "disagree": 0}}, "r²SCAN against r²SCAN+rVV10": {"on_each_member's_sign": {"agree": 3, "disagree": 0}, "on_each_pair's_order": {"agree": 3, "disagree": 0}, "mean_difference": 0.933, "mean_absolute_difference_as_percent_of_the_mean_size": 3.6, "mean_absolute_difference_in_changes_between_members_as_percent_of_their_mean_size": 1.7}, "PBEsol against r²SCAN+rVV10": {"on_each_member's_sign": {"agree": 3, "disagree": 0}, "on_each_pair's_order": {"agree": 3, "disagree": 0}, "mean_difference": 0.867, "mean_absolute_difference_as_percent_of_the_mean_size": 3.4, "mean_absolute_difference_in_changes_between_members_as_percent_of_their_mean_size": 5.0}, "LDA against r²SCAN+rVV10": {"on_each_member's_sign": {"agree": 3, "disagree": 0}, "on_each_pair's_order": {"agree": 3, "disagree": 0}, "mean_difference": -0.867, "mean_absolute_difference_as_percent_of_the_mean_size": 3.4, "mean_absolute_difference_in_changes_between_members_as_percent_of_their_mean_size": 10.0}}}, {"quantity": "the polar phase's e33, in C/m²", "methods_and_checks": ["DFT, for one domain at 0 K, from structures that the learned potential PET-MAD proposed. Each functional has its own relaxations. Signs are for an axis along the polarisation, as counted from the fluorite structure. This quantity wasn't checked against measurements in HfO2 or ZrO2."], "members": [{"member": "Hf0.5Zr0.5O2", "r²SCAN+rVV10": -1.69, "r²SCAN": -1.56, "PBEsol": -1.59, "LDA": -1.75}, {"member": "HfO2", "r²SCAN+rVV10": -1.62, "r²SCAN": -1.54, "PBEsol": -1.54, "LDA": -1.64}, {"member": "ZrO2", "r²SCAN+rVV10": -1.79, "r²SCAN": -1.62, "PBEsol": -1.67, "LDA": -1.87}], "agreement": {"margin": 0.015, "all methods": {"on_each_member's_sign": {"agree": 3, "disagree": 0}, "on_each_pair's_order": {"agree": 3, "disagree": 0}}, "r²SCAN against r²SCAN+rVV10": {"on_each_member's_sign": {"agree": 3, "disagree": 0}, "on_each_pair's_order": {"agree": 3, "disagree": 0}, "mean_difference": 0.127, "mean_absolute_difference_as_percent_of_the_mean_size": 7.5, "mean_absolute_difference_in_changes_between_members_as_percent_of_their_mean_size": 52.9}, "PBEsol against r²SCAN+rVV10": {"on_each_member's_sign": {"agree": 3, "disagree": 0}, "on_each_pair's_order": {"agree": 3, "disagree": 0}, "mean_difference": 0.1, "mean_absolute_difference_as_percent_of_the_mean_size": 5.9, "mean_absolute_difference_in_changes_between_members_as_percent_of_their_mean_size": 23.5}, "LDA against r²SCAN+rVV10": {"on_each_member's_sign": {"agree": 3, "disagree": 0}, "on_each_pair's_order": {"agree": 3, "disagree": 0}, "mean_difference": -0.0533, "mean_absolute_difference_as_percent_of_the_mean_size": 3.1, "mean_absolute_difference_in_changes_between_members_as_percent_of_their_mean_size": 35.3}}}, {"quantity": "the polar phase's d33 with its plane clamped, in pm/V", "methods_and_checks": ["DFT, for one domain at 0 K, from structures that the learned potential PET-MAD proposed. Each functional has its own relaxations. Signs are for an axis along the polarisation, as counted from the fluorite structure. This quantity wasn't checked against measurements in HfO2 or ZrO2."], "members": [{"member": "Hf0.5Zr0.5O2", "r²SCAN+rVV10": -4.68, "r²SCAN": -4.29, "PBEsol": -4.58, "LDA": -4.87}, {"member": "HfO2", "r²SCAN+rVV10": -4.32, "r²SCAN": -4.11, "PBEsol": -4.3, "LDA": -4.42}, {"member": "ZrO2", "r²SCAN+rVV10": -5.09, "r²SCAN": -4.55, "PBEsol": -4.9, "LDA": -5.32}], "agreement": {"margin": 0.05, "all methods": {"on_each_member's_sign": {"agree": 3, "disagree": 0}, "on_each_pair's_order": {"agree": 3, "disagree": 0}}, "r²SCAN against r²SCAN+rVV10": {"on_each_member's_sign": {"agree": 3, "disagree": 0}, "on_each_pair's_order": {"agree": 3, "disagree": 0}, "mean_difference": 0.38, "mean_absolute_difference_as_percent_of_the_mean_size": 8.1, "mean_absolute_difference_in_changes_between_members_as_percent_of_their_mean_size": 42.9}, "PBEsol against r²SCAN+rVV10": {"on_each_member's_sign": {"agree": 3, "disagree": 0}, "on_each_pair's_order": {"agree": 3, "disagree": 0}, "mean_difference": 0.103, "mean_absolute_difference_as_percent_of_the_mean_size": 2.2, "mean_absolute_difference_in_changes_between_members_as_percent_of_their_mean_size": 22.1}, "LDA against r²SCAN+rVV10": {"on_each_member's_sign": {"agree": 3, "disagree": 0}, "on_each_pair's_order": {"agree": 3, "disagree": 0}, "mean_difference": -0.173, "mean_absolute_difference_as_percent_of_the_mean_size": 3.7, "mean_absolute_difference_in_changes_between_members_as_percent_of_their_mean_size": 16.9}}}, {"quantity": "the tetragonal phase's static permittivity normal to the film, with its fourfold axis in the film's plane", "methods_and_checks": ["DFT, for one domain at 0 K, from structures that the learned potential PET-MAD proposed. Each functional has its own relaxations. Against measurements, the static permittivity of stress-free cells in r²SCAN+rVV10 had errors of −31 to +145% (8 values) in HfO2 and its alloys and −11 to +27% (6 values) in ZrO2 and its alloys."], "members": [{"member": "Hf0.5Zr0.5O2", "note": "In every method the tetragonal cell has distorted with the cell's own period, and only 30 to 42% of the Hf and Zr that could have eight bonds keep them. That can halve its permittivity.", "r²SCAN+rVV10": 50.6, "r²SCAN": 44.8, "PBEsol": 43.7, "LDA": 44.2}, {"member": "HfO2", "note": "In every method the tetragonal cell has distorted with the cell's own period, and only 8 to 23% of the Hf and Zr that could have eight bonds keep them. That can halve its permittivity.", "r²SCAN+rVV10": 30.3, "r²SCAN": 28.2, "PBEsol": 29.4, "LDA": 33.9}, {"member": "ZrO2", "note": "In r²SCAN the tetragonal cell has distorted with the cell's own period, and only 23% of the Hf and Zr that could have eight bonds keep them. That can halve its permittivity. The other methods are in a less distorted form.", "r²SCAN+rVV10": 73.3, "r²SCAN": 44.0, "PBEsol": 80.5, "LDA": 58.9}], "agreement": {"margin": 0.4, "all methods": {"on_each_member's_sign": {"agree": 3, "disagree": 0}, "on_each_pair's_order": {"agree": 2, "disagree": 1}}, "r²SCAN against r²SCAN+rVV10": {"on_each_member's_sign": {"agree": 3, "disagree": 0}, "on_each_pair's_order": {"agree": 2, "disagree": 1}, "mean_difference": -12.4, "mean_absolute_difference_as_percent_of_the_mean_size": 24.1, "mean_absolute_difference_in_changes_between_members_as_percent_of_their_mean_size": 63.3}, "PBEsol against r²SCAN+rVV10": {"on_each_member's_sign": {"agree": 3, "disagree": 0}, "on_each_pair's_order": {"agree": 3, "disagree": 0}, "mean_difference": -0.2, "mean_absolute_difference_as_percent_of_the_mean_size": 9.7, "mean_absolute_difference_in_changes_between_members_as_percent_of_their_mean_size": 32.8}, "LDA against r²SCAN+rVV10": {"on_each_member's_sign": {"agree": 3, "disagree": 0}, "on_each_pair's_order": {"agree": 3, "disagree": 0}, "mean_difference": -5.73, "mean_absolute_difference_as_percent_of_the_mean_size": 15.8, "mean_absolute_difference_in_changes_between_members_as_percent_of_their_mean_size": 41.9}}}, {"quantity": "the monoclinic phase's static permittivity normal to the film, with its long axis (when stress-free) along the film's normal and its twofold axis in the film's plane", "methods_and_checks": ["DFT, for one domain at 0 K, from structures that the learned potential PET-MAD proposed. Each functional has its own relaxations. Against measurements, the static permittivity of stress-free cells in r²SCAN+rVV10 had errors of −31 to +145% (8 values) in HfO2 and its alloys and −11 to +27% (6 values) in ZrO2 and its alloys."], "members": [{"member": "Hf0.5Zr0.5O2", "r²SCAN+rVV10": 15.9, "r²SCAN": 16.4, "PBEsol": 16.6, "LDA": 15.6}, {"member": "HfO2", "r²SCAN+rVV10": 14.9, "r²SCAN": 15.4, "PBEsol": 15.7, "LDA": 14.8}, {"member": "ZrO2", "r²SCAN+rVV10": 16.8, "r²SCAN": 17.3, "PBEsol": 17.5, "LDA": 16.4}], "agreement": {"margin": 0.2, "all methods": {"on_each_member's_sign": {"agree": 3, "disagree": 0}, "on_each_pair's_order": {"agree": 3, "disagree": 0}}, "r²SCAN against r²SCAN+rVV10": {"on_each_member's_sign": {"agree": 3, "disagree": 0}, "on_each_pair's_order": {"agree": 3, "disagree": 0}, "mean_difference": 0.5, "mean_absolute_difference_as_percent_of_the_mean_size": 3.2, "mean_absolute_difference_in_changes_between_members_as_percent_of_their_mean_size": 0.0}, "PBEsol against r²SCAN+rVV10": {"on_each_member's_sign": {"agree": 3, "disagree": 0}, "on_each_pair's_order": {"agree": 3, "disagree": 0}, "mean_difference": 0.733, "mean_absolute_difference_as_percent_of_the_mean_size": 4.6, "mean_absolute_difference_in_changes_between_members_as_percent_of_their_mean_size": 5.3}, "LDA against r²SCAN+rVV10": {"on_each_member's_sign": {"agree": 3, "disagree": 0}, "on_each_pair's_order": {"agree": 3, "disagree": 0}, "mean_difference": -0.267, "mean_absolute_difference_as_percent_of_the_mean_size": 1.7, "mean_absolute_difference_in_changes_between_members_as_percent_of_their_mean_size": 15.8}}}]}